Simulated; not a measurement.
{"formula": "SrCu4AsP2", "space_group": "P4/mmm", "property": "relaxed structure and formation energy", "method": {"name": "r²SCAN", "program": "dft", "known_error": "On compounds other than oxides and halides in our tests, it missed measured formation enthalpies by 0.06 eV per atom and volumes by 1.6% on average. Its competing phases and elements may have used any of our builds. Put on one zero, their energies agreed within 0.13 meV per atom in nine of ten, but about one magnetic run in fifty ended in another state."}, "notes": ["A learned potential took the relaxation's first steps, and DFT finished it. No distortion of lower symmetry was looked for, except any that an order of spins or orbitals brings, so the crystal may be unstable against one.", "The hull is built from a list of measured and predicted phases of these elements, in the same method. Most of those were relaxed by a learned potential and then loosely by DFT, which in a few left the potential's cell as it was.", "In our tests the cohesive energies of 22 transition metals missed by 0.4 eV per atom on average, and a compound carries its elements' errors in proportion.", "The states at the Fermi level are averaged over about 0.1 eV.", "Our list of phases has no other structure of this formula, so none was compared."], "values": {"formation_energy_eV_per_atom": -0.417, "energy_above_hull_meV_per_atom": 29, "cohesive_energy_eV_per_atom": 3.79, "band_gap_eV": 0.0, "states_at_fermi_level_per_eV_per_atom": 0.3, "unenhanced_sommerfeld_coefficient_mJ_per_K2_per_mol_of_atoms": 0.72, "density_g_per_cm3": 6.22, "volume_Å3_per_atom": 15.98, "magnetic_order": "none", "dimensions_of_bonding": 3, "is_polar": false, "nearest_neighbours_Å": {"P–P": 2.34, "Cu–P": 2.39, "Cu–As": 2.48, "Sr–P": 3.14}, "neighbours": {"Sr": "8 P at 3.14 Å and 8 Cu at 3.15 Å", "Cu": "2 P at 2.39 Å, 2 As at 2.48 Å and 5 Cu (1 at 2.77 and 4 at 2.91 Å) [CuP₂As₂ tetrahedron, angles 106 to 119°]", "As": "8 Cu at 2.48 Å", "P": "1 P at 2.34 Å, 4 Cu at 2.39 Å and 4 Sr at 3.14 Å"}, "lowest_mixture_of_other_formulas": [{"formula": "SrCu5P3", "space_group": "Cmcm", "share_of_atoms": 0.45, "formation_energy_eV_per_atom": -0.421, "structure_is_from": "Alexandria"}, {"formula": "SrCu2As2", "space_group": "P4/nmm", "share_of_atoms": 0.312, "formation_energy_eV_per_atom": -0.609, "structure_is_by_analogy": true}, {"formula": "Cu2P", "space_group": "Fm-3m", "share_of_atoms": 0.15, "formation_energy_eV_per_atom": -0.123, "structure_is_from": "Alexandria"}, {"formula": "SrCu2P4", "space_group": "Fddd", "share_of_atoms": 0.087, "formation_energy_eV_per_atom": -0.544, "structure_is_by_analogy": true}], "energy_above_that_mixture_meV_per_atom": 29}, "structure": {"cell": {"a": 4.116, "c": 7.545}, "sites": [["Sr", "1a", 0, 0, 0], ["Cu", "4i", 0, 0.5, 0.3162], ["As", "1b", 0, 0, 0.5], ["P", "2h", 0.5, 0.5, 0.1553]], "relaxed_in": "r²SCAN", "before_relaxation": {"source": "a calculated one from the Alexandria database", "space_group": "P4/mmm", "cell": {"a": 4.12, "c": 7.703}, "sites": [["Sr", "1a", 0, 0, 0], ["Cu", "4i", 0, 0.5, 0.3131], ["As", "1b", 0, 0, 0.5], ["P", "2h", 0.5, 0.5, 0.1548]]}}, "notes_on_the_results": {"notes": ["Through its 8 P, Sr shares faces with 4 Sr, edges with 4 Sr and 8 Cu, and corners with 16 Cu. Through its 2 As and 2 P, Cu shares edges with 2 Sr and 5 Cu, and corners with 4 Sr and 10 Cu (Cu–As/P–Cu 108 to 180°).", "The formation energy is relative to fcc Sr (ferromagnetic in r²SCAN, unlike the real metal; the moments lower that metal by about 8 meV per Sr atom), fcc Cu, black As (not its usual form) and black P (measured enthalpies usually start from red P or else from white P, which lies higher).", "No lower state came from starting with parallel spins."]}, "run_times": {"relaxation_and_ground_state": ["The learned potential PET-MAD, first guess at the structure, which DFT may not use (8 atoms): 11 s on 4 vCPUs (AMD EPYC).", "r²SCAN single point, 5 runs (8 atoms): from 6 s (294 k-points, light settings) to 16 s (720 k-points) on 4 vCPUs (AMD EPYC), summing to 51 s.", "r²SCAN relaxation (8 atoms, 294 k-points, 5 steps): 17 s on 4 vCPUs (AMD EPYC).", "r²SCAN single point with band energies (8 atoms, 384 k-points, bands at 165 k-points): 15 s on 4 vCPUs (AMD EPYC).", "Together these used 6.3 vCPU-minutes."]}}